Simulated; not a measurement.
{"formula": "AgAsSe3F6", "space_group": "C2/m", "property": "refractive index and optical absorption", "method": {"name": "r²SCAN+rVV10 by independent particles, moved to HSE06's gap, without excitons, local fields, phonons or spin–orbit coupling", "program": "dft", "known_error": "In our tests on 54 crystals with direct gaps over 1.2 eV, it missed the refractive index measured below the gap by 3% on average, while Abbe numbers were about a quarter too high, and absorption near the edge was often only half the measured."}, "notes": ["Local fields would lower the index and the absorption most for light polarised perpendicular to its layers. In our tests on four layered semiconductors, that index less the one within the layers was 0.2 to 0.6 too high, so a large birefringence may be half the real one, and a small one many times too small or of the wrong sign.", "The onsets share the error of HSE06's gap. In our tests on 80 compounds of Cu or Ag, HSE06 missed the measured gap by 0.35 eV on average, and was usually too narrow.", "Coordinates of k are in the reciprocal axes of the conventional cell.", "The remaining notes are on the crystal's structure and ground state.", "r²SCAN+rVV10 puts Cu's and Ag's filled d levels too high, so such a compound's gap is typically 1 to 2 eV too narrow, and can close."], "structure": {"cell": {"a": 9.196, "b": 15.287, "c": 5.228, "beta": 92.59}, "sites": [["Ag", "2a", 0, 0, 0], ["Ag", "2d", 0, 0.5, 0.5], ["As", "4g", 0, 0.3244, 0], ["Se", "4i", 0.2249, 0, 0.6195], ["Se", "8j", 0.1099, 0.1184, 0.3949], ["F", "8j", 0.099, 0.3278, 0.2906], ["F", "8j", 0.1123, 0.2445, 0.8837], ["F", "8j", 0.1148, 0.4066, 0.887]], "relaxed_in": "r²SCAN+rVV10", "starting_structure": "a measured one from the Crystallography Open Database"}, "values": {"refractive_index_at_long_wavelengths": 2.03, "electronic_permittivity": 4.11, "refractive_index_at_589_nm": 2.12, "refractive_index_at_589_nm_by_polarisation": {"nearly perpendicular to the ab plane": 2.02, "along b": 2.1, "at 7° from a": 2.23}, "birefringence_at_long_wavelengths": 0.186, "birefringence_at_589_nm": 0.21, "abbe_number": 13, "onset_of_direct_absorption_at_1_per_μm_eV": 2.98, "onset_above_band_gap_eV": 0.23, "onset_of_direct_absorption_at_10_per_μm_eV": 3.32, "direct_absorption_at_589_nm_per_μm": 0, "efficiency_of_an_ideal_solar_cell_0.5_μm_thick_by_direct_absorption_percent": 4.6}, "ground_state": {"method": "r²SCAN+rVV10", "program": "dft", "energy_above_hull_meV_per_atom": 0, "magnetic_order": "none"}, "notes_on_the_results": {"notes": ["Every transition is moved up by 0.85 eV, which makes the least direct gap 2.77 eV, as in HSE06. The band gap in HSE06 is 2.74 eV, and without phonons nothing is absorbed between the two.", "The transition across r²SCAN+rVV10's least direct gap, at the zone-boundary point k = (0, 1, 0), is forbidden or nearly so: its Kane energy 2|p|²/m is under 0.01 eV. The first transition at that point whose mean Kane energy is 1 eV or more lies 2.66 eV higher.", "Some polarisation reaches 1 per μm at 2.96 eV, and at 3.18 eV all of them do, a spread of 0.22 eV. The first polarisation lies at 6° from c and the last at 19° from a, 79° apart.", "Up to 10 eV, the mean ε₂, smoothed, has 5 peaks, of which the lowest in energy and the most prominent are 1.6 at 4.2 eV, 5.9 at 6.3 eV, 4.9 at 7.3 eV and 4.5 at 8.3 eV.", "Sunlight (AM1.5G) offers 3.6 mA/cm² above the band gap of 2.74 eV, of which a film 500 nm thick on a mirror, with no reflection at its front, absorbs 2.1. With only the radiative loss of a perfect absorber with that gap, a film's efficiency would be 4.6%."]}, "run_times": {"this_property": ["HSE06 single point with band energies (22 atoms, 36 k-points, bands at 2 k-points): 53 s on 16 vCPUs (AMD EPYC).", "r²SCAN+rVV10 single point with independent-particle optics, 2 runs (22 atoms, 54 k-points): 21 s (1 k-point for the optics, 34 empty bands) and 7.0 min (75 empty bands) on 16 vCPUs (AMD EPYC).", "Together these used 2.2 vCPU-hours."]}}